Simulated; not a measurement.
{"conductor": "Ni2Si (δ phase)", "space_group": "Pnma (62)", "shape": "a free-standing (001) film with both faces ending in Ni that, as cut, lies 0.64 Å above the next layer, of Si", "atoms_in_the_bare_cut's_repeat": "Ni12Si6", "nominal_thickness_nm_at_r²SCAN's_lattice": 1.05, "series": ["The (001) films of Ni2Si (δ phase) with both faces ending in Ni that, as cut, lies 0.64 Å above the next layer, of Si", "Conductors' bare films of about 1.15 nm in thickness"], "about": "The ballistic conductance counts the channels that are open along the current, with the atoms at rest. It's the most that this perfect periodic structure could pass, with ideal contacts, and isn't a resistivity: a real line conducts far less once it's longer than a mean free path, and roughness can scatter its surface's states most.", "method": "Plane-wave PAW DFT in VASP, in r²SCAN, PBEsol and RPBE, at 450 eV, with the datasets Si and Ni, about 15 Å of vacuum and no dipole correction. The structure is r²SCAN's, and in PBEsol and RPBE it's scaled evenly to that method's own bulk volume, without being relaxed again. The self-consistent run, which gives the work function, has a Gaussian smearing of 0.06 eV, and k-points that span 60 Å or more. In its fixed potential we took the bands and their slopes at 1138 k-points in r²SCAN, on a mesh that is 3 times as fine near the Fermi level. Our own script then continued each level linearly across its cell of that mesh, found the chemical potential at 300 K, and averaged the number of open channels over the electrons' energies. The bulk's values are calculated likewise, along the same direction. The nominal thickness is that of a layer that holds the conductor's atoms at the bulk's mean volume for an atom. The excess energy is at 0 K, over as much of the bulk crystal as its atoms make. 1 fΩ m² is 10⁻¹⁵ Ω m², and one quantum is 77.5 µS.", "structure_found_by": "It's a flat cut through the crystal. It keeps r²SCAN's bulk lattice along its plane, in the shortest repeat. PBEsol relaxed all its atoms, both as cut and from a shaken start with no symmetry. The shaken one ended no lower, to within 7 meV, so r²SCAN then relaxed the other. Longer repeats and other packings weren't searched, so it needn't be the lowest form, and a real film might reconstruct or break up. r²SCAN's relaxation has 0.1 eV of smearing, and k-points that span 40 Å or more. With those it also tried a start with parallel moments and one with mixed signs. No moment of 0.1 μB stayed that lowers the cell by 3 meV, so the final runs start with no spin.", "tests": "Our sums gave free electrons' exact conductance within 1% in one, two and three dimensions, but they can miscount at a node or a small gap, usually upwards, unless the mesh there is very fine. Several metals' bulk conductances are within about 1% of those that a second code, our DFT code, gave by another method, and CoSi's and CuAl2's within 3%. A finer mesh moved most tested bulks' by at most about 1%. In seven films, of Cu, Ru, Mo, NiAl, MoP, CoSi and NbAs, a cutoff of 600 eV, 5 Å more vacuum, denser k-points or a finer mesh for the bands moved r²SCAN's conductance by at most 1.1%, its excess energy by 0.4% and its work function by 0.03 eV (0.7%). ", "lab_check": "The conductance hasn't been checked against measurements. The work functions missed our check, on 24 clean faces of ten elements, in films of 1.5 nm or more, against Derry, Kern and Worth's recommended values (as arXiv:1902.07811 quotes them). On average r²SCAN's were 0.28 eV (5.9%) off, PBEsol's 0.20 eV (4.2%) and RPBE's 0.41 eV (8.7%), mostly too low, where our mark was 5%. Their changes between faces were 38 to 43% off, against a mark of 35%, though about 89% had the right sign.", "results": {"r²SCAN": {"ballistic_conductance_along": {"[010]": {"in_quanta_of_2e2_over_h_per_nm_of_width": 7.32, "per_area_of_the_cross_section_per_fOhm_m2": 0.539, "the_bulk's_per_fOhm_m2": 0.651, "over_the_bulk's": 0.829, "quanta_with_the_chemical_potential_shifted_by_eV": {"-0.2": 6.33, "-0.1": 7.89, "+0.1": 8.0, "+0.2": 9.72}, "conductivity_over_the_bulk's_if_all_states_had_one_lifetime": 0.643}, "[100]": {"in_quanta_of_2e2_over_h_per_nm_of_width": 5.8, "per_area_of_the_cross_section_per_fOhm_m2": 0.427, "the_bulk's_per_fOhm_m2": 0.68, "over_the_bulk's": 0.628, "quanta_with_the_chemical_potential_shifted_by_eV": {"-0.2": 5.98, "-0.1": 6.95, "+0.1": 6.44, "+0.2": 6.85}, "conductivity_over_the_bulk's_if_all_states_had_one_lifetime": 0.476}}, "density_of_states_at_the_chemical_potential_per_eV_and_atom_of_the_conductor": 0.436, "the_bulk's_density_of_states": 0.499, "work_function_eV": 4.68, "excess_energy_eV_per_atom": 0.28, "excess_energy_per_nominal_surface_J_m2": 2.21}, "PBEsol": {"lengths_scaled_by": 0.9987, "ballistic_conductance_along": {"[010]": {"in_quanta_of_2e2_over_h_per_nm_of_width": 7.4, "per_area_of_the_cross_section_per_fOhm_m2": 0.546, "the_bulk's_per_fOhm_m2": 0.66, "over_the_bulk's": 0.827, "quanta_with_the_chemical_potential_shifted_by_eV": {"-0.2": 6.34, "-0.1": 7.9, "+0.1": 8.25, "+0.2": 9.97}, "conductivity_over_the_bulk's_if_all_states_had_one_lifetime": 0.64}, "[100]": {"in_quanta_of_2e2_over_h_per_nm_of_width": 5.84, "per_area_of_the_cross_section_per_fOhm_m2": 0.431, "the_bulk's_per_fOhm_m2": 0.686, "over_the_bulk's": 0.628, "quanta_with_the_chemical_potential_shifted_by_eV": {"-0.2": 5.72, "-0.1": 6.84, "+0.1": 6.64, "+0.2": 6.81}, "conductivity_over_the_bulk's_if_all_states_had_one_lifetime": 0.469}}, "density_of_states_at_the_chemical_potential_per_eV_and_atom_of_the_conductor": 0.466, "the_bulk's_density_of_states": 0.523, "work_function_eV": 4.74, "excess_energy_eV_per_atom": 0.297, "excess_energy_per_nominal_surface_J_m2": 2.35}, "RPBE": {"lengths_scaled_by": 1.0194, "ballistic_conductance_along": {"[010]": {"in_quanta_of_2e2_over_h_per_nm_of_width": 7.28, "per_area_of_the_cross_section_per_fOhm_m2": 0.526, "the_bulk's_per_fOhm_m2": 0.645, "over_the_bulk's": 0.816, "quanta_with_the_chemical_potential_shifted_by_eV": {"-0.2": 6.35, "-0.1": 7.75, "+0.1": 8.44, "+0.2": 10.1}, "conductivity_over_the_bulk's_if_all_states_had_one_lifetime": 0.635}, "[100]": {"in_quanta_of_2e2_over_h_per_nm_of_width": 5.73, "per_area_of_the_cross_section_per_fOhm_m2": 0.414, "the_bulk's_per_fOhm_m2": 0.659, "over_the_bulk's": 0.628, "quanta_with_the_chemical_potential_shifted_by_eV": {"-0.2": 5.54, "-0.1": 6.7, "+0.1": 6.74, "+0.2": 6.77}, "conductivity_over_the_bulk's_if_all_states_had_one_lifetime": 0.474}}, "density_of_states_at_the_chemical_potential_per_eV_and_atom_of_the_conductor": 0.494, "the_bulk's_density_of_states": 0.561, "work_function_eV": 4.49, "excess_energy_eV_per_atom": 0.23, "excess_energy_per_nominal_surface_J_m2": 1.75}}, "agreement_on_the_conductance_per_area": {"[010]": {"range_across_methods_as_percent_of_their_mean": 4, "it_is": "below the bulk's in every method"}, "[100]": {"range_across_methods_as_percent_of_their_mean": 4, "it_is": "below the bulk's in every method"}}, "inside_the_film": {"about": "In r²SCAN. The shares of the conductance along [010] weigh each state by its projections on the atoms' spheres, which favour d orbitals.", "layers": 18, "spacings_of_the_top_layers_in_the_bulk_and_here_A": [[0.642, 0.447], [0.381, 0.411], [0.841, 0.79]], "percent_of_the_conductance_by_layer_from_the_top": [["Ni", 8.2], ["Si", 1.3], ["Ni", 7.7], ["Ni", 7.2], ["Si", 1.1], ["Ni", 6.2], ["Ni", 8.8], ["Si", 1.1], ["Ni", 8.4], ["Ni", 8.4], ["Si", 1.1], ["Ni", 8.8], ["Ni", 6.2], ["Si", 1.1], ["Ni", 7.2], ["Ni", 7.7], ["Si", 1.3], ["Ni", 8.2]]}, "structure_in_r²SCAN": {"repeat_A": [[3.6987, 0.0, 0.0], [0.0, 4.9354, 0.0]], "currents'_directions": {"[010]": [1.0, 0.0, 0.0], "[100]": [0.0, -1.0, 0.0]}, "atoms_A": [["Ni", 4.623, 0.265, 7.669], ["Si", 2.774, 4.003, 8.116], ["Ni", 2.774, 1.71, 8.527], ["Ni", 4.623, 3.294, 9.317], ["Si", 4.623, 1.064, 9.748], ["Ni", 2.774, -0.222, 10.422], ["Ni", 2.774, 2.259, 11.006], ["Si", 4.623, 3.516, 11.628], ["Ni", 4.623, 0.851, 12.019], ["Ni", 2.774, 4.084, 12.881], ["Si", 2.774, 1.419, 13.272], ["Ni", 4.623, 2.676, 13.894], ["Ni", 4.623, 0.222, 14.478], ["Si", 2.774, 3.871, 15.152], ["Ni", 2.774, 1.641, 15.583], ["Ni", 4.623, 3.225, 16.373], ["Si", 4.623, 0.932, 16.784], ["Ni", 2.774, -0.265, 17.231]]}, "run_times": ["r²SCAN relaxation of a bulk crystal, in VASP, 2 runs (12 atoms): 238 to 908 s each on 16 vCPUs (AMD EPYC, Intel Xeon).", "r²SCAN bands of a bulk crystal, in VASP (12 atoms): 1,450 s on 32 vCPUs (AMD EPYC).", "PBEsol relaxation of a bulk crystal, in VASP, 2 runs (12 atoms): 142 to 375 s each on 16 vCPUs (AMD EPYC, Intel Xeon).", "PBEsol bands of a bulk crystal, in VASP (12 atoms): 444 s on 32 vCPUs (AMD EPYC).", "RPBE relaxation of a bulk crystal, in VASP, which ended unfinished (12 atoms): 739 s on 16 vCPUs (Intel Xeon).", "RPBE relaxation of a bulk crystal, in VASP (12 atoms): 558 s on 16 vCPUs (AMD EPYC).", "RPBE bands of a bulk crystal, in VASP (12 atoms): 867 s on 32 vCPUs (AMD EPYC).", "PBEsol relaxation of a film, in VASP, 2 runs (18 atoms): 559 to 981 s each on 16 vCPUs (AMD EPYC).", "r²SCAN relaxation of a film, in VASP (18 atoms): 810 s on 16 vCPUs (AMD EPYC).", "r²SCAN single point of a film, in VASP, 2 runs (18 atoms): 1,109 to 1,490 s each on 16 vCPUs (AMD EPYC).", "r²SCAN bands of a film, in VASP (18 atoms): 10,786 s on 16 vCPUs (Intel Xeon).", "r²SCAN single point of a bulk crystal, in VASP (12 atoms): 1,030 s on 16 vCPUs (AMD EPYC).", "PBEsol bands of a film, in VASP (18 atoms): 7,339 s on 16 vCPUs (AMD EPYC).", "PBEsol single point of a bulk crystal, in VASP (12 atoms): 238 s on 16 vCPUs (AMD EPYC).", "RPBE bands of a film, in VASP (18 atoms): 6,433 s on 16 vCPUs (AMD EPYC).", "RPBE single point of a bulk crystal, in VASP (12 atoms): 512 s on 16 vCPUs (AMD EPYC)."]}